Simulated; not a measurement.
{"material": "amorphous SiO₂/largely crystalline HfO₂ with an oxide layer of 50% Eu and 50% La", "family": "dipole layers between amorphous silica and largely crystalline hafnia", "design": {"dopant": "La", "codopant": "Eu", "share": 50}, "added_cations_1e14_per_cm2": {"Eu": 3.63, "La": 3.63}, "method": "Learned potentials made this structure. NEP89 quenched the two films, and PET-MAD relaxed them, and then, with every mass set to 25 u, melted the middle of the stack at 5000 K, held it at 3200 K for 4.5 ps, cooled it to 1400 K in 9 ps and then to 100 K, and relaxed it. r²SCAN in VASP at 420 eV (PAW, Γ point, dipole correction) then relaxed it for up to 12 steps, towards 0.12 eV/Å. Atoms tagged 0 stayed where the potentials put them, and those tagged 2 moved as one body. A threshold shift is the vacuum step of a blank, which is the same stack with a layer of HfO₂, less this stack's. The learned potential is poor for open 4f shells, so it melted Y in place of Eu, and only the DFT relaxation tells the two apart. There Eu is trivalent, with its 4f electrons held in the core, so their levels are left out of the gap. Our DFT code has no PAW file of Eu, Gd or Yb with 4f in the core, so VASP calculated these cells. The undoped ones are our DFT code's.", "check_against_measurements": "This method missed its check: for six elements, differences between mean shifts were 0.32 V off, where 0.25 was allowed and predicting no change gives 0.44. That supports a large change's direction, and not its size. The other quantities are unchecked. No measured shift was compared for Eu.", "limits": "There is no silicon channel, gate metal or fixed charge, and the layer was put at the interface by hand. The potentials have no explicit long-range electrostatics. PET-MAD's energies favour large dipoles more than r²SCAN's do, so it probably exaggerates differences between layers. The slab's free faces can set its gap. The melt's height is fixed by an assumed volume for each oxide, which the added thickness mostly repeats.", "note": "This is one small glass. Its step scatters from glass to glass by 0.6 to 1.2 V, depending on the layer, so only the mean of many is a prediction. A state's shares are of its weight inside VASP's PAW spheres, and another division would give other shares.", "zero_of_the_shifts": "The blank only adds HfO₂ to HfO₂, which should shift nothing, yet its vacuum step lies 0.26 ± 0.05 V from that of the stack with no layer, for an unknown cause. So the zero of these shifts is unsure by about that much, and those from the blank were mostly more negative than the measured ones.", "threshold_shift_of_all_cells_V": {"mean": -0.536, "standard_error": 0.068, "cells": 127, "mean_from_the_stack_with_no_layer": -0.275}, "r2SCAN": {"vacuum_step_hafnia_less_silica_eV": -0.709, "slab_gap_eV": 4.288, "highest_filled_state_shares": {"Si": 0.0, "O": 0.91, "Hf": 0.03, "La": 0.0, "Eu": 0.05}, "lowest_empty_state_shares": {"Si": 0.0, "O": 0.12, "Hf": 0.85, "La": 0.01, "Eu": 0.02}, "threshold_shift_V": -0.684, "largest_force_left_eV_per_angstrom": 0.209, "dopants": {"Eu": {"effective_coordination_number": 5.27, "oxygen_bond_angstrom": 2.309, "share_of_its_oxygens_on_Si": 0.4, "share_of_its_oxygens_on_Hf": 0.65}, "La": {"effective_coordination_number": 5.62, "oxygen_bond_angstrom": 2.431, "share_of_its_oxygens_on_Si": 0.61, "share_of_its_oxygens_on_Hf": 0.44}}, "Si_O_Si_bridges": 42, "oxygens_on_one_Si": 12, "O_O_bonds": 0}, "structure_from_the_learned_potentials": {"cell_angstrom": [10.5, 10.5, 29.0], "elements": "Si O O O O O O O O O Si Si O Si O O O O O Si O O Si Si Si O O Si O O O O O Si Si Si Si O O O Si O Si O O Si O Si O O O O O O O Si Si O O Si O Si Si O O Si O O O O O Si Hf Hf O Hf Hf O O O Hf O Hf O O O O O O O O O O O Hf Hf O O O O O O O O O O O Hf O O O Hf O Hf Hf O Hf O O Hf O Hf Hf O O Hf O O Hf O O Hf Hf O Hf O O O Hf O Hf O O Hf O O O O La O O La La O Eu O Eu La Eu O O O O Eu", "tags": "01001000000011111010000110011010001111010101011010101011001001100001111011121212221222222221112211222112122112121211121212221112211121211112122111111111111111111111", "positions_angstrom": [[1.001, 0.464, 6.193], [0.735, 9.082, 9.868], [0.733, 9.462, 5.566], [10.414, 1.648, 5.851], [3.041, 8.224, 11.175], [9.079, 9.995, 8.53], [3.467, 5.588, 7.405], [7.79, 6.24, 5.205], [2.524, 7.428, 5.58], [0.857, 7.606, 7.518], [3.625, 1.691, 6.656], [9.263, 5.832, 5.787], [9.382, 1.766, 15.346], [3.757, 9.74, 11.562], [9.185, 2.207, 12.565], [3.388, 1.052, 14.961], [8.291, 2.533, 10.235], [1.061, 4.887, 7.754], [0.899, 1.485, 13.658], [0.24, 6.236, 8.147], [2.949, 3.075, 7.143], [9.174, 3.035, 7.884], [0.988, 7.881, 5.915], [9.741, 2.238, 10.999], [2.003, 3.884, 11.099], [4.939, 6.402, 5.256], [7.831, 2.153, 5.826], [10.137, 2.347, 13.988], [10.454, 6.11, 9.744], [4.55, 7.909, 7.337], [4.995, 2.175, 9.856], [6.599, 3.22, 7.884], [0.977, 0.293, 7.798], [2.572, 4.368, 8.017], [10.234, 1.048, 16.613], [0.06, 10.351, 9.084], [9.0, 5.758, 10.438], [7.26, 9.346, 10.442], [10.41, 6.859, 5.195], [8.317, 7.195, 10.514], [3.802, 6.824, 6.372], [0.12, 10.019, 16.139], [9.294, 2.764, 6.261], [8.008, 4.867, 9.496], [5.089, 1.95, 5.989], [6.885, 7.826, 10.85], [2.673, 4.241, 9.622], [7.906, 3.385, 8.861], [10.355, 0.936, 10.271], [3.947, 0.714, 7.89], [5.606, 2.028, 12.441], [9.305, 6.053, 7.412], [3.093, 2.776, 11.635], [6.349, 5.993, 7.366], [0.475, 3.309, 10.919], [4.703, 2.798, 11.341], [7.565, 9.588, 8.86], [6.233, 4.165, 5.43], [2.214, 10.373, 11.695], [6.339, 5.727, 5.76], [6.504, 0.295, 8.635], [5.016, 0.73, 9.124], [1.49, 8.92, 11.28], [2.498, 0.951, 5.745], [7.126, 8.416, 7.841], [6.422, 2.822, 6.297], [9.533, 4.225, 5.535], [9.061, 5.215, 11.952], [5.765, 7.25, 9.729], [2.049, 5.179, 12.075], [4.525, 10.156, 10.231], [5.906, 7.376, 8.072], [3.355, 1.624, 16.875], [8.713, 2.629, 19.495], [6.865, 1.636, 19.28], [8.789, 6.898, 23.376], [5.214, 8.2, 19.666], [1.785, 8.153, 21.792], [3.584, 9.468, 20.174], [1.788, 0.178, 21.987], [3.538, 9.565, 22.276], [5.287, 8.153, 21.794], [10.09, 8.024, 16.691], [0.041, 5.749, 23.8], [3.538, 2.942, 23.747], [8.788, 5.426, 21.99], [0.038, 8.188, 23.749], [5.286, 2.902, 21.791], [7.034, 2.941, 23.746], [7.037, 8.191, 23.752], [3.539, 0.502, 23.8], [0.744, 8.367, 12.562], [6.627, 9.73, 15.339], [2.835, 8.446, 15.138], [3.538, 4.314, 22.276], [0.038, 9.563, 22.278], [5.539, 4.411, 18.156], [6.315, 3.195, 14.864], [0.038, 2.94, 23.745], [7.037, 0.501, 23.805], [1.788, 2.903, 21.791], [8.571, 9.026, 17.734], [3.768, 6.954, 19.065], [3.538, 5.751, 23.803], [3.62, 4.209, 20.183], [8.787, 8.153, 21.794], [5.29, 0.177, 21.986], [1.845, 2.903, 19.731], [1.753, 4.4, 18.324], [5.287, 5.428, 21.987], [6.35, 7.56, 12.329], [7.037, 9.564, 22.28], [6.899, 6.928, 19.585], [1.789, 6.898, 23.374], [5.401, 2.924, 19.652], [9.248, 1.264, 17.92], [7.463, 5.485, 18.326], [8.787, 0.177, 21.991], [1.4, 8.164, 17.864], [5.288, 1.649, 23.374], [7.013, 9.423, 20.047], [8.788, 1.649, 23.376], [5.287, 6.899, 23.376], [7.036, 5.752, 23.8], [5.224, 8.859, 17.776], [3.301, 8.223, 16.975], [5.325, 1.295, 16.737], [0.038, 0.501, 23.801], [1.789, 1.65, 23.374], [10.401, 9.219, 20.094], [10.447, 3.602, 20.1], [1.771, 9.718, 19.292], [7.036, 4.314, 22.276], [0.543, 6.357, 15.86], [0.039, 4.314, 22.275], [6.891, 5.956, 16.451], [1.218, 1.092, 19.432], [2.838, 10.226, 17.572], [8.652, 8.246, 19.59], [1.79, 5.428, 21.984], [3.568, 5.165, 18.222], [3.534, 8.192, 23.746], [8.787, 2.903, 21.792], [5.352, 4.678, 15.826], [9.231, 6.658, 18.253], [4.406, 9.822, 12.99], [1.091, 1.981, 16.761], [9.002, 7.635, 14.941], [0.113, 4.305, 16.729], [3.674, 3.698, 16.477], [8.64, 3.892, 17.959], [7.146, 3.862, 12.896], [4.215, 6.286, 12.268], [3.706, 2.108, 18.902], [5.469, 0.902, 14.48], [10.213, 3.952, 14.292], [6.876, 7.696, 14.811], [0.115, 6.266, 13.576], [6.823, 10.461, 17.585], [5.492, 5.719, 14.088], [5.252, 4.346, 11.439], [7.19, 4.099, 20.108], [4.025, 6.281, 16.567], [1.981, 10.197, 14.139]]}, "structure_after_r2SCAN": {"cell_angstrom": [10.5, 10.5, 29.0], "elements": "Si O O O O O O O O O Si Si O Si O O O O O Si O O Si Si Si O O Si O O O O O Si Si Si Si O O O Si O Si O O Si O Si O O O O O O O Si Si O O Si O Si Si O O Si O O O O O Si Hf Hf O Hf Hf O O O Hf O Hf O O O O O O O O O O O Hf Hf O O O O O O O O O O O Hf O O O Hf O Hf Hf O Hf O O Hf O Hf Hf O O Hf O O Hf O O Hf Hf O Hf O O O Hf O Hf O O Hf O O O O La O O La La O Eu O Eu La Eu O O O O Eu", "tags": "01001000000011111010000110011010001111010101011010101011001001100001111011121212221222222221112211222112122112121211121212221112211121211112122111111111111111111111", "positions_angstrom": [[1.001, 0.464, 6.193], [0.683, 8.991, 9.812], [0.733, 9.462, 5.566], [10.414, 1.648, 5.851], [3.01, 7.922, 10.84], [9.079, 9.995, 8.53], [3.467, 5.588, 7.405], [7.79, 6.24, 5.205], [2.524, 7.428, 5.58], [0.857, 7.606, 7.518], [3.625, 1.691, 6.656], [9.263, 5.832, 5.787], [9.416, 1.226, 15.201], [3.795, 9.368, 11.336], [9.151, 1.918, 12.469], [3.468, 0.366, 14.636], [8.292, 2.504, 10.215], [1.061, 4.887, 7.754], [0.852, 0.962, 13.464], [0.24, 6.236, 8.147], [2.949, 3.075, 7.143], [9.174, 3.035, 7.884], [0.988, 7.881, 5.915], [9.749, 2.152, 10.95], [2.013, 3.748, 11.05], [4.939, 6.402, 5.256], [7.831, 2.153, 5.826], [10.134, 1.867, 13.85], [10.486, 6.049, 9.746], [4.55, 7.909, 7.337], [4.953, 2.141, 9.77], [6.599, 3.22, 7.884], [0.977, 0.293, 7.798], [2.572, 4.368, 8.017], [10.273, 0.414, 16.399], [0.073, 10.296, 9.061], [9.009, 5.733, 10.409], [7.24, 9.289, 10.447], [10.41, 6.859, 5.195], [8.399, 7.201, 10.402], [3.802, 6.824, 6.372], [0.161, 9.391, 15.886], [9.294, 2.764, 6.261], [7.989, 4.861, 9.481], [5.089, 1.95, 5.989], [6.938, 7.729, 10.828], [2.65, 4.165, 9.6], [7.906, 3.385, 8.861], [10.427, 0.904, 10.217], [3.947, 0.714, 7.89], [5.504, 1.781, 12.263], [9.305, 6.053, 7.412], [2.982, 2.53, 11.522], [6.349, 5.993, 7.366], [0.435, 3.281, 10.944], [4.592, 2.659, 11.271], [7.565, 9.588, 8.86], [6.233, 4.165, 5.43], [2.295, 10.007, 11.681], [6.339, 5.727, 5.76], [6.504, 0.295, 8.635], [5.005, 0.684, 9.097], [1.506, 8.625, 11.139], [2.498, 0.951, 5.745], [7.126, 8.416, 7.841], [6.422, 2.822, 6.297], [9.533, 4.225, 5.535], [9.017, 5.11, 11.89], [5.794, 7.212, 9.716], [2.167, 5.0, 12.066], [4.475, 10.033, 10.078], [5.906, 7.376, 8.072], [3.448, 0.942, 16.536], [8.723, 1.835, 19.192], [6.89, 0.87, 19.008], [8.824, 6.042, 22.974], [5.274, 7.429, 19.277], [1.82, 7.297, 21.39], [3.655, 8.688, 19.77], [1.824, -0.678, 21.584], [3.573, 8.709, 21.873], [5.323, 7.297, 21.392], [10.194, 7.344, 16.469], [0.076, 4.893, 23.397], [3.573, 2.086, 23.345], [8.823, 4.57, 21.588], [0.073, 7.332, 23.346], [5.321, 2.046, 21.388], [7.069, 2.085, 23.344], [7.072, 7.335, 23.349], [3.574, -0.354, 23.398], [0.806, 7.978, 12.409], [6.805, 9.243, 15.055], [3.071, 7.642, 14.643], [3.573, 3.457, 21.873], [0.073, 8.707, 21.876], [5.59, 3.694, 17.845], [6.458, 2.677, 14.602], [0.074, 2.084, 23.342], [7.072, -0.355, 23.403], [1.824, 2.047, 21.388], [8.573, 8.178, 17.387], [3.835, 6.208, 18.705], [3.574, 4.895, 23.4], [3.664, 3.4, 19.801], [8.822, 7.297, 21.392], [5.325, -0.679, 21.584], [1.858, 2.1, 19.337], [1.803, 3.682, 18.029], [5.322, 4.571, 21.585], [6.553, 7.199, 12.288], [7.073, 8.708, 21.878], [6.937, 6.157, 19.277], [1.825, 6.042, 22.972], [5.411, 2.138, 19.274], [9.254, 0.458, 17.685], [7.505, 4.687, 18.078], [8.822, -0.679, 21.589], [1.529, 7.46, 17.49], [5.324, 0.792, 22.972], [7.058, 8.631, 19.672], [8.823, 0.793, 22.973], [5.322, 6.042, 22.974], [7.071, 4.896, 23.398], [5.301, 8.049, 17.34], [3.407, 7.486, 16.56], [5.402, 0.705, 16.45], [0.074, -0.355, 23.399], [1.824, 0.794, 22.971], [10.467, 8.382, 19.683], [10.473, 2.814, 19.706], [1.846, 8.959, 18.915], [7.072, 3.458, 21.873], [0.68, 5.729, 15.684], [0.074, 3.458, 21.872], [7.007, 5.255, 16.245], [1.233, 0.286, 19.093], [2.905, 9.492, 17.141], [8.69, 7.425, 19.255], [1.826, 4.572, 21.582], [3.602, 4.416, 17.91], [3.569, 7.336, 23.343], [8.822, 2.046, 21.39], [5.446, 4.056, 15.595], [9.316, 5.838, 17.996], [4.662, 9.134, 12.619], [1.138, 1.325, 16.583], [9.221, 7.071, 14.723], [0.082, 3.72, 16.567], [3.757, 3.001, 16.205], [8.62, 3.077, 17.652], [7.08, 3.64, 12.653], [4.21, 6.309, 12.499], [3.717, 1.295, 18.583], [5.618, 0.395, 14.141], [10.312, 3.452, 14.178], [7.074, 7.157, 14.683], [0.288, 5.756, 13.42], [6.928, 9.786, 17.288], [5.664, 5.251, 13.964], [5.085, 4.206, 11.451], [7.202, 3.3, 19.772], [4.044, 5.554, 16.244], [1.807, 9.594, 14.07]]}, "run_times": ["melt and quench of 2 cells with the learned potential PET-MAD, 64 runs (164 atoms): 2,066 to 4,894 s each on 4 vCPUs (AMD EPYC, Intel Xeon).", "r²SCAN relaxation in VASP, 127 runs (164 atoms): 2,316 to 6,812 s each on 16 vCPUs (AMD EPYC, Intel Xeon).", "HSE06 single point in VASP, 4 runs (164 atoms): 1,960 to 2,099 s each on 16 vCPUs (AMD EPYC)."]}